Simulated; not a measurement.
{"formula": "Cu2GeF6", "space_group": "P4_2/mnm", "property": "Bader charges", "method": {"name": "r²SCAN, with Bader's analysis of the density", "program": "our DFT code", "known_error": "In our tests on over 100 crystals, our DFT code's and VASP's mean charges of an element differed by 0.01 e in the median, and by about 0.3 e at most, in perchlorates, where our DFT code's match a calculation with all the electrons."}, "notes": ["A Bader charge is not an oxidation state: in a salt it's usually smaller, and in an alloy it also counts how the atoms share the space.", "Our own script averages the atoms' charges, and gives any maximum of the density on a bond between two like atoms of a non-metal or metalloid to those atoms.", "Electrons between the atoms, as in an electride, count as an atom's unless the density has a maximum there.", "The remaining notes are on the crystal's structure and ground state.", "r²SCAN puts Cu's and Ag's filled d levels too high, so such a compound's gap is typically 1 to 2 eV too narrow, and can close."], "structure": {"cell": {"a": 4.971, "c": 9.049}, "sites": [["Cu", "4e", 0, 0, 0.3527], ["Ge", "2a", 0, 0, 0], ["F", "4f", 0.2567, 0.2567, 0], ["F", "8j", 0.3194, 0.3194, 0.3558]], "relaxed_in": "r²SCAN", "starting_structure": "a calculated one from the Alexandria database"}, "values": {"mean_charges_e": {"Cu": 0.87, "Ge": 2.75, "F": -0.75}, "mean_basin_volumes_Å3": {"Cu": 12.3, "Ge": 5.6, "F": 13.6}}, "ground_state": {"method": "r²SCAN", "program": "our DFT code", "energy_above_hull_meV_per_atom": 151, "magnetic_order": "none"}, "run_times": {"this_property": ["Our DFT code, r²SCAN single point with Bader charges (18 atoms, 384 k-points): 35 s on 4 vCPUs (AMD EPYC)."]}}